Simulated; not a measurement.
{"formula": "In14SnBi", "space_group": "P4/mmm", "property": "optical response and colour of a metal", "method": {"name": "r²SCAN", "program": "dft", "known_error": "In our tests on 21 metals, its reflectance near 633 nm missed the measured one by 4 percentage points in the median, but by 19 to 28 in copper, TiN and AuAl₂, and in an earlier test by 38 in VN."}, "notes": ["The spectrum is that of independent particles, without local fields or spin–orbit coupling. The free electrons' damping isn't calculated, but taken as 0.1 eV. The transitions between bands are smeared by 0.1 eV, and their lifetimes, which would smooth peaks and dips, are left out.", "A reflectance is a flat surface's at normal incidence, and the colour is that of its mirror reflection in daylight. They and ε are means over polarisations. The film is free-standing and has that mean ε, and the sunlight is AM1.5G. The sphere is far smaller than the wavelength, and a value for a range is a mean over photon energy.", "The lowest plasmon is taken as the first energy at which ε₁ rises through zero with an ε₂ under 2, or under 5 if that zero is sharp. The strongest peak of energy loss can lie far higher. Over 8 eV ε₁ often grazes zero, so the plasmon can be many eV wide, and another zero could have counted. Its energy hasn't been tested against measurement.", "The remaining notes are on the crystal's structure and ground state.", "r²SCAN puts grey tin, the reference for Sn, about 0.1 eV per atom too far below white tin, the metal (against the real difference in Mehl et al., arXiv:2010.07168). So a metal's formation energy can be about 0.1 eV too high for each Sn atom, as our fit to measured intermetallics also finds, with a wide scatter. That changes its energy above the hull only where elemental Sn is a competing phase."], "values": {"unscreened_plasma_energy_of_free_electrons_eV": 7.53, "least_unscreened_plasma_energy_over_polarisations_eV": 7.23, "polarisation_of_plasmon_and_onset": "none, as they are those of the mean ε", "lowest_plasmon_eV": 11.2, "interband_onset_eV": null, "reflectance_percent": {"450 nm": 87, "550 nm": 87, "633 nm": 87, "650 nm": 87}, "permittivity_at_633_nm": {"ε1": -39, "ε2": 20}, "interband_ε2": {"0.5 eV": 217, "0.75 eV": 91, "1 eV": 51, "1.25 eV": 37, "1.5 eV": 32, "2 eV": 18, "3 eV": 5.7, "5 eV": 1.2}, "plasmonic_quality_−ε1/ε2_at_633_nm": 1.9, "colour_CIELAB": {"L*": 95, "a*": 0, "b*": 0, "C*": 0}, "sunlight_absorbed_by_an_opaque_piece_percent": 12, "daylight_through_a_10_nm_film_percent": 14, "width_of_hyperbolic_range_eV": 0.0, "absorption_of_a_small_sphere_in_water_um2_per_um3": {"400 to 700 nm": 4.5, "700 to 1350 nm": 1.2}, "mean_interband_ε2_from_800_to_2500_nm": 70}, "structure": {"cell": {"a": 6.503, "c": 10.17}, "sites": [["In", "1a", 0, 0, 0], ["In", "1c", 0.5, 0.5, 0], ["In", "2e", 0, 0.5, 0.5], ["In", "2f", 0, 0.5, 0], ["In", "8r", 0.2485, 0.2485, 0.2462], ["Sn", "1b", 0, 0, 0.5], ["Bi", "1d", 0.5, 0.5, 0.5]], "relaxed_in": "r²SCAN", "starting_structure": "a calculated one from the Alexandria database"}, "ground_state": {"method": "r²SCAN", "program": "dft", "energy_above_hull_meV_per_atom": 54, "magnetic_order": "none"}, "notes_on_the_results": {"notes": ["The free electrons' plasma energy is 7.53 eV (7.7 across c and 7.2 along c). With the transitions between bands, the lowest plasmon lies at 11.20 eV, where the mean ε₁ rises through zero and ε₂, with the free electrons' part, is 0.10.", "The mean ε₂ of the transitions between bands is already over 1 at 0.3 eV, the lowest energy that is looked at, so no onset is given. A clear window, in which it stays under 1 just above the plasmon, is looked for only where the plasmon lies under 5 eV.", "The absorption of a small sphere of it in water has no strong, clear peak between 0.5 and 5 eV, but rises to 75 μm² per μm³ by 5 eV. The sphere's plasmon needs ε₁ near −3.5 and a small ε₂."]}, "run_times": {"this_property": ["r²SCAN single point with independent-particle optics (16 atoms, 150 k-points, 75-point k-mesh for the optics, 227 bands, k·p interpolation between the k-points): 3.0 min on 4 vCPUs (Intel Xeon)."]}}